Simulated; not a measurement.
{"formula": "CoNiPt2", "space_group": "Cmmm", "property": "orbital make-up of the electronic states", "method": {"name": "r²SCAN, with Löwdin's projections of the states", "program": "our DFT code", "known_error": "In our tests on 61 crystals, our DFT code and VASP agreed within 0.05 eV on a centre and 1 point on a share nine times in ten, but another choice of orbitals often changes a share by 10 to 60% of itself, and typically moves a centre by 0.1 eV, or by 0.3 for an early metal's d and 0.7 for a metal's p."}, "notes": ["Our DFT code projects the states on free atoms' orbitals, made orthogonal by Löwdin's method, and our own script averages over energy, so counts and shares are approximate.", "A shell's centre is the mean energy of the middle 80% of its filled states, over all its element's atoms, and its marks are the means around their 10% and 90% points. Its count includes its share of the bonds, so a formally empty shell has one too.", "Energies are from the Fermi level, and states are counted down to −12 eV. A shell may have gaps between its marks, so its centre is a mean and needn't be a level. Weight in a distant band can pull a mark far out, and the centre too.", "Densities of states are of both spins, and are converged to about 5%, except beside narrow peaks and in dips. Those at the Fermi level are averaged over about 0.1 eV, so beside a steep edge they take in its tail.", "The rest of the states lies in shells that aren't named, such as most elements' outer s, or in no orbital, as between the atoms. Most metals' empty p shells aren't projected on, so their neighbours' counts and shares take in part of that weight.", "These states are calculated without spin–orbit coupling, which would split Pt 5d.", "The remaining notes are on the crystal's structure and ground state.", "r²SCAN puts the magnetic metals Cr, Fe and Co too low in energy beside many of their compounds, so one that has been made can seem unstable, most of all where that element is among its competing phases.", "r²SCAN can give a metal moments that are too large, or that the real one lacks, and can choose the wrong order."], "structure": {"cell": {"a": 5.422, "b": 7.242, "c": 2.709}, "sites": [["Co", "2a", 0, 0, 0], ["Ni", "2b", 0.5, 0, 0], ["Pt", "4f", 0.25, 0.25, 0.5]], "relaxed_in": "r²SCAN", "starting_structure": "a calculated one from the Alexandria database"}, "values": {"filled_shells": {"Co 3d": {"electrons_per_atom": 7.6, "centre_eV": -2.73, "lower_mark_eV": -5.2, "upper_mark_eV": -0.7}, "Ni 3d": {"electrons_per_atom": 8.7, "centre_eV": -2.15, "lower_mark_eV": -4.4, "upper_mark_eV": -0.7}, "Pt 5d": {"electrons_per_atom": 9.0, "centre_eV": -3.76, "lower_mark_eV": -6.1, "upper_mark_eV": -1.1}}, "states_at_the_fermi_level_per_eV_per_atom": 0.7, "mean_states_per_eV_per_atom_in_ranges_from_the_fermi_level": {"−1.5 to 0 eV": 1.39, "−0.3 to 0 eV": 0.73, "0 to 0.3 eV": 0.77, "0 to 1.5 eV": 0.75}, "shares_at_the_fermi_level_percent": {"Ni 3d": 36, "Pt 5d": 28, "Co 3d": 24, "the rest": 12}, "states_at_the_fermi_level_per_eV_per_atom_of_its_element": {"Co 3d": 0.67, "Ni 3d": 1.0, "Pt 5d": 0.4}}, "ground_state": {"method": "r²SCAN", "program": "our DFT code", "energy_above_hull_meV_per_atom": 3, "magnetic_order": "ferromagnetic"}, "repeats": [{"of": "the analysis of the shells", "report": ["Our own script projected VASP's r²SCAN states of our DFT code's structure on free atoms' orbitals, made orthogonal by Löwdin's method, so counts and shares are approximate.", "Filled states per atom, of the shells that this analysis covers, with their centre, and in brackets their mean energies around the 10% and the 90% mark: Co 3d, 7.6 electrons at −2.73 eV (−5.21 to −0.67); Ni 3d, 8.7 electrons at −2.15 eV (−4.44 to −0.69); Pt 5d, 9.0 electrons at −3.75 eV (−6.07 to −1.15).", "Energies are from the Fermi level, and states are counted down to −12 eV. A shell may have gaps between its marks, and a little weight in a distant band can pull either one far out."]}, {"of": "the analysis of the Fermi level", "report": ["Our own script projected VASP's r²SCAN states of our DFT code's structure on free atoms' orbitals, made orthogonal by Löwdin's method, so counts and shares are approximate.", "States at the Fermi level, per eV and per atom of each element: Co 3d 0.630, Ni 3d 0.982 and Pt 5d 0.389. So the states there are 23% Co 3d, 36% Ni 3d, 29% Pt 5d and 12% in other orbitals.", "All the states, of both spins, per eV and atom: 0.682 at the Fermi level. Below it they average 0.725 over 0.3 eV and 1.388 over 1.5 eV, and above it 0.756 and 0.746.", "Within 1.5 eV of the Fermi level, and averaged over about 0.1 eV, that density is highest (1.96) at −1.40 eV. It is lowest (0.40) at the upper end of that range."]}], "notes_on_the_results": {"notes": ["Within 1.5 eV of the Fermi level the density of states, per eV and atom and averaged over about 0.1 eV, is highest (1.95) at −1.40 eV. Within 1.5 eV of the Fermi level it is lowest (0.39) at the upper end of that range."]}, "run_times": {"this_property": ["Our DFT code, r²SCAN single point with density of states (4 atoms, 832 k-points, 5,400-point k-mesh for the density of states, spin-polarised): 43 s on 16 vCPUs (Intel Xeon)."]}}